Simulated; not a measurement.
{"formula": "Ba2CoB6O12", "space_group": "R-3", "property": "magnetic ground state among collinear orders", "method": {"name": "r²SCAN+U (U = 2.3 eV on Co)", "program": "dft", "known_error": "On oxides and halides with a U in our tests, it told rightly whether a magnet has a net moment or is an antiferromagnet in 158 of 184, missed measured ordered moments by 0.3 μB on average, and gave an order to 10 of 11 that really have none."}, "notes": ["The moments are spins alone, and a site's is that within a sphere whose radius is about 0.4 of its atom's shortest bond.", "In our tests on oxides, the gap in r²SCAN with a U missed measured ones by 0.5 eV on average, and was about as often too wide as too narrow."], "caution": "Some of these results are doubtful; see the notes after them.", "values": {"magnetic_order": "ferromagnetic", "kind_of_order_is_decided_in_this_method": false, "net_moment_μB_per_formula_unit": 3.0, "magnetisation_T": 0.15, "site_moments_μB": {"Co": 2.67}, "list_of_orders": [{"order": "spins opposed in 2/3 of the Co–Co pairs at 6.89 Å", "energy_meV_per_magnetic_atom": -0.2}, {"order": "spins opposed in 1/3 of the Co–Co pairs at 6.89 Å", "energy_meV_per_magnetic_atom": -0.1}, {"order": "spins opposed in all of the Co–Co pairs at 6.89 Å", "energy_meV_per_magnetic_atom": -0.1}, {"order": "parallel spins", "energy_meV_per_magnetic_atom": 0}]}, "structure": {"cell": {"a": 7.083, "c": 16.633}, "sites": [["Ba", "6c", 0, 0, 0.2105], ["Co", "3a", 0, 0, 0], ["B", "18f", 0.0551, 0.2238, 0.5888], ["O", "18f", 0.0031, 0.7644, 0.0802], ["O", "18f", 0.0522, 0.2149, 0.4107]], "relaxed_in": "r²SCAN+U (U = 2.3 eV on Co)", "starting_structure": "a measured one from the Crystallography Open Database"}, "ground_state": {"method": "r²SCAN+U", "program": "dft", "energy_above_hull_meV_per_atom": 2}, "notes_on_the_results": {"notes": ["By their coarse meshes of k-points, the list's energies can be several meV off.", "The lowest orders that were compared lie within 1 meV per magnetic atom of each other, so in this method the crystal would order only below about 10 K, if at all, unless other pairs of spins couple more strongly.", "The magnetic order is undecided, since the lowest states are too close to rank with confidence. One of them has opposed spins and no net moment, and the values are for another.", "No state is clearly lower than this one, of those found from five collinear starts. The list's distances and energies, per Co, are from rougher runs with fewer k-points, on the structure relaxed from parallel spins. With the full k-points, and relaxed only where that promised a gain, the best other state lies 0.1 meV per Co lower. That is so slight that parallel spins are shown by convention. The gap depends on the order: in r²SCAN+U and on the same k-points, another state, with opposed spins and no net moment, has a gap that is 0.07 eV wider. The list leaves out the state without moments, which lies at +2724.", "The electrons with a U may settle in several states, and this is the lowest that a search found in this cell. The orbitals with a U have less symmetry than the starting structure, and the atoms were free to follow. A run that starts from free atoms' orbitals, with high parallel spins, ends instead in a metal. Before DFT's relaxation, which may have begun from a structure that a learned potential had relaxed, that lies 49 meV per atom above the lowest state that a search of the orbitals finds."]}}